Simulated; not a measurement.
{"formula": "La2PtO4", "space_group": "Cmce", "property": "electric field gradients and quadrupole couplings", "method": {"name": "r²SCAN", "program": "dft", "known_error": "In our tests on 74 crystals, 83 quadrupole couplings of various elements lay typically 10% from the measured ones, and within 25% four times in five, though small ones can be far off."}, "notes": ["The gradients are for atoms at rest. Vzz is the tensor's principal value of largest size. A coupling is the size of eQVzz/h, for the isotope's tabulated quadrupole moment Q (Stone, IAEA, INDC(NDS)-0833, 2021). A site's number counts its element's sites in the structure's order.", "Spin–orbit coupling is left out, which can move the gradients at and beside Pt. In our tests it moved some heavy elements' by next to nothing, and Bi's in Bi₂Se₃ by over half.", "The remaining notes are on the crystal's structure and ground state.", "With spin–orbit coupling a gap in r²SCAN is usually too narrow, so it needn't be nearer the real one than the gap without."], "caution": "The crystal's structure or ground state is in some doubt; see the notes after the results.", "structure": {"cell": {"a": 13.118, "b": 5.709, "c": 5.706}, "sites": [["La", "8d", 0.3454, 0, 0], ["Pt", "4a", 0, 0, 0], ["O", "8e", 0.25, 0.2427, 0.25], ["O", "8f", 0, 0.1941, 0.6941]], "relaxed_in": "r²SCAN", "starting_structure": "a calculated one from the Alexandria database"}, "values": {"sites": {"La": {"Vzz_1e21_V_per_m2": 10.3, "asymmetry": 0.03, "Vzz_axis": "at 32° to its shortest bond (to O)", "isotope": "139La", "quadrupole_coupling_size_MHz": 51.1, "highest_NQR_line_MHz": 10.9}, "Pt": {"Vzz_1e21_V_per_m2": null}, "O1": {"Vzz_1e21_V_per_m2": 0.95, "asymmetry": 0.04, "isotope": "17O", "quadrupole_coupling_size_MHz": 0.588, "highest_NQR_line_MHz": 0.176}, "O2": {"Vzz_1e21_V_per_m2": 15.0, "asymmetry": 0.26, "isotope": "17O", "quadrupole_coupling_size_MHz": 9.29, "highest_NQR_line_MHz": 2.75}}}, "ground_state": {"method": "r²SCAN", "program": "dft", "energy_above_hull_meV_per_atom": 36, "magnetic_order": "none"}, "notes_on_the_results": {"notes": ["In 10²¹ V/m², Vzz comes out as −12.7 (asymmetry 0.01) at Pt. That isn't given as a value, since it's what is left of large parts that cancel, on which our codes have disagreed.", "Among the atoms of La, Vzz lies along 2 different directions.", "The remaining notes are on the crystal's structure and ground state.", "Learned potentials relaxed some other structures of this formula and put them higher, and DFT didn't calculate them, so one may still be lower.", "In our tests on compounds of Rh, Ir, Pd, Pt or Au with oxygen or a halogen, so narrow a gap in r²SCAN was typically 45 to 65% narrower than HSE06's, which may itself be too wide."]}, "run_times": {"this_property": ["r²SCAN single point with electric field gradients (14 atoms, 200 k-points): 15 s on 4 vCPUs (AMD EPYC)."]}}